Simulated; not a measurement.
{"formula": "PaOBr3", "space_group": "C2/m", "property": "Seebeck coefficient against doping and temperature", "of": {"carriers": "holes"}, "method": {"name": "Boltzmann equation at a constant relaxation time, on HSE06's bands with spin–orbit coupling, as our own script fitted them to its levels and r²SCAN's", "program": "The DFT code and BoltzTraP2 26.3.1", "known_error": "In our only tests with gaps over 1 eV in r²SCAN, on three oxides and TiCoSb, whose gaps reach 2.2 eV, it fell short of all 14 measured coefficients, typically by a third."}, "notes": ["BoltzTraP2 interpolated the bands from 106 k-points that symmetry leaves distinct, and misses further points near the edges by about 1 meV.", "Each mass is that of one parabolic band with as many holes and the same conductivity or Seebeck coefficient.", "The values without an axis are for grains of all orientations side by side. In so low a symmetry the axes are the conductivity's principal ones, which are found anew at each doping and temperature.", "While one sign of carrier conducts, the coefficient depends on how the relaxation time changes with energy, and not on its length. The second set of values has scattering in proportion to the density of states, which in doped crystals missed measurements by more, nearly always falling short, and sometimes had the wrong sign.", "The highest power factor is sought among the dopings of 10¹⁷ to 10²¹ per cm³ that give the coefficient the carriers' own sign, and leave the Fermi level within 0.5 eV of the gap.", "Doping only moves the Fermi level in the static crystal's bands, which is crude at 10²¹ per cm³. Phonon drag and polarons are left out, and whether the crystal can be so doped or so heated isn't calculated.", "The remaining notes are on the crystal's structure and ground state.", "Few compounds of Pa have been made, so a missing competing phase is likelier than usual.", "Where empty 5f levels set the gap, that in r²SCAN+rVV10 can be far narrower than a hybrid functional's, and we haven't tested it against measurement.", "With spin–orbit coupling a gap in r²SCAN+rVV10 is usually too narrow, so it needn't be nearer the real one than the gap without."], "caution": "The crystal's structure or ground state is in some doubt; see the notes after the results.", "values": {"net_doping_per_cm3": [1e+18, 1e+19, 1e+20, 1e+21], "seebeck_coefficient_microvolt_per_K": {"300 K": [636, 438, 242, 64], "600 K": [707, 509, 312, 126], "900 K": [756, 558, 360, 171]}, "seebeck_coefficient_with_scattering_by_density_of_states_microvolt_per_K": {"300 K": [584, 387, 200, 39], "600 K": [668, 469, 273, 86], "900 K": [712, 513, 316, 123]}, "seebeck_coefficient_by_axis_microvolt_per_K": {"best conducting": {"300 K": [640, 442, 246, 66], "600 K": [708, 510, 312, 123], "900 K": [753, 554, 357, 166]}, "second": {"300 K": [622, 424, 226, 32], "600 K": [684, 486, 288, 103], "900 K": [735, 536, 339, 153]}, "third": {"300 K": [637, 439, 249, 116], "600 K": [759, 561, 366, 189], "900 K": [815, 617, 419, 228]}}, "conductivity_over_relaxation_time_1e18_per_ohm_m_s": {"300 K": [0.012, 0.12, 1.1, 8.2], "600 K": [0.0087, 0.086, 0.84, 6.8], "900 K": [0.0066, 0.066, 0.65, 5.6]}, "conductivity_over_relaxation_time_by_axis_1e18_per_ohm_m_s": {"best conducting": {"300 K": [0.026, 0.26, 2.5, 19], "600 K": [0.02, 0.19, 1.9, 16], "900 K": [0.015, 0.15, 1.5, 13]}, "second": {"300 K": [0.0074, 0.073, 0.7, 3.9], "600 K": [0.0046, 0.046, 0.44, 3.1], "900 K": [0.0032, 0.032, 0.31, 2.4]}, "third": {"300 K": [0.002, 0.02, 0.19, 1.7], "600 K": [0.0019, 0.019, 0.19, 1.9], "900 K": [0.0019, 0.019, 0.19, 1.9]}}, "fermi_level_below_the_valence_band_top_eV": {"300 K": [-0.13, -0.07, -0.01, 0.1], "600 K": [-0.32, -0.2, -0.08, 0.07], "900 K": [-0.53, -0.35, -0.17, 0.03]}, "conductivity_mass_in_electron_masses": {"300 K": [2.4, 2.4, 2.5, 3.4], "600 K": [3.3, 3.3, 3.3, 4.1], "900 K": [4.2, 4.2, 4.3, 5.0]}, "seebeck_mass_in_electron_masses": {"300 K": [3.0, 3.0, 3.0, 2.2], "600 K": [2.6, 2.6, 2.6, 2.4], "900 K": [2.5, 2.5, 2.5, 2.5]}, "highest_power_factor_over_relaxation_time_1e10_W_per_m_K2_s": {"300 K": 7.5, "600 K": 12, "900 K": 16}, "doping_at_that_power_factor_per_cm3": {"300 K": 2e+20, "600 K": 5e+20, "900 K": 9e+20}, "seebeck_coefficient_at_that_power_factor_microvolt_per_K": {"300 K": 176, "600 K": 178, "900 K": 180}, "gap_of_these_bands_eV": 2.92}, "structure": {"cell": {"a": 16.901, "b": 3.992, "c": 9.716, "beta": 118.69}, "sites": [["Pa", "4i", 0.2123, 0, 0.3144], ["O", "4i", 0.2704, 0, 0.585], ["Br", "4i", 0.0403, 0, 0.2492], ["Br", "4i", 0.3796, 0, 0.356], ["Br", "4i", 0.3332, 0, 0.935]], "relaxed_in": "r²SCAN+rVV10", "starting_structure": "a measured one from the Crystallography Open Database"}, "ground_state": {"method": "r²SCAN+rVV10", "program": "dft", "energy_above_hull_meV_per_atom": 0, "magnetic_order": "none"}, "notes_on_the_results": {"notes": ["The bands are r²SCAN's, corrected by a fit to HSE06's own levels at 42 k-points. Near the edges the fit misses a point that is left out of it by about 8 meV, on average.", "The bands have a gap of 2.92 eV, against a gap of 1.81 eV in r²SCAN with spin–orbit coupling. HSE06 places f bands only roughly, so these results would be unreliable if the narrow f bands of Pa lay near a band edge, which this calculation doesn't tell.", "Within 0.3 eV of their top, the valence bands have maxima at the zone-boundary point k = (0, 0, 0.5) (one valley), at a point near k = (0.54, 0, −0.27) (2 valleys, 0.14 eV lower) and at Γ (one valley, 0.27 eV lower). Here k is in the reciprocal axes of the conventional cell. Near the conduction band's bottom the fit misses one of HSE06's own levels by 45 meV. Valleys with a barrier of under 15 meV between them count as one.", "The remaining notes are on the crystal's structure and ground state.", "The crystal's relaxation moved far from the starting structure."]}, "run_times": {"this_property": ["r²SCAN single point, 2 runs (10 atoms): 12 s (36 k-points) and 32 s (144 k-points) on 4 vCPUs (AMD EPYC).", "r²SCAN single point with band energies (10 atoms, 36 k-points, bands at 99 k-points): 9 s on 16 vCPUs (AMD EPYC).", "r²SCAN single point with band energies (10 atoms, 36 k-points, bands at 46 k-points): 14 s on 4 vCPUs (AMD EPYC).", "r²SCAN+SOC single point with band energies, 4 runs (10 atoms, 36 k-points): from 10 s (bands at 11 k-points) to 22 s (bands at 86 k-points) on 16 vCPUs (AMD EPYC), summing to 63 s.", "Gaussian-process model of a hybrid's correction to the bands, 3 runs: 1 to 2 s each on 4 vCPUs (AMD EPYC), summing to 5 s.", "HSE06+SOC single point with band energies, 2 runs (10 atoms, 24 k-points, light settings): 8.9 min (bands at 13 k-points) and 12 min (bands at 18 k-points) on 16 vCPUs (AMD EPYC).", "BoltzTraP2, band interpolation and Boltzmann transport (10 atoms, 21 bands, 106 irreducible k-points): 7 s on 4 vCPUs (AMD EPYC).", "BoltzTraP2, band interpolation and search for valleys (10 atoms, 21 bands, 106 irreducible k-points): 3 s on 4 vCPUs (AMD EPYC).", "Together these used 5.9 vCPU-hours."]}}